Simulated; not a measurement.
{"material": "amorphous Y₀.₆Ca₀.₄O₁.₃ on GaN", "family": "amorphous insulators on GaN and silicon carbide", "design": {"channel": "GaN", "host": "Y", "guest": "Ca", "share": 0.4, "nitrogen": 0}, "what": "one periodic stack of amorphous Y₀.₆Ca₀.₄O₁.₃ and GaN(0001), with two interfaces", "formula": "Ca19Ga120Y28H18N120O70", "method": "Quenched from the melt with the learned potential PET-MAD, and partly relaxed in r²SCAN with the channel's inner planes held. The barriers use this stack's line-up, HSE06 edges for the channel, and dielectric-dependent PBE0 edges for the vibrating glass. The channel is two mirrored halves, whose backs are capped with hydrogen and face each other across a gap.", "check_against_measurements": {"summary": "Barriers for holes were compared with 18 photoemission values from three groups, mostly of simple oxides on GaN. A change of insulator within one group's values was 0.63 eV off, against 1.03 eV for predicting no change, but among the metal oxides alone it was hardly better than predicting no change. Barriers for electrons failed the same check (1.6 eV off, no better than no change), and oxynitrides, the interface's own dipole and the other properties are unchecked.", "properties": {"barrier for holes": {"bar": "missed, with an error in a change of 0.63 eV, where 0.5 was allowed and predicting no change gives 1.03", "least_change_taken_as_resolved": "0.65 eV"}}, "failed": {"barrier for electrons": "an error in a change of 1.63 eV, against a bar of 0.50 and 1.60 for predicting no change"}}, "known_limit": "Against 12 measured cases on GaN and SiC, ten of this method's conduction edges were within about 0.8 eV, as often high as low. MgO's was about 3 eV too low, and that of an oxide of Al and Ti 1.5 eV too high. So a change in the barrier for electrons between insulators was no better than predicting none.", "caveats": ["By our own rule, a cell is partly crystallised if its cations' strongest Bragg peak is over half a perfect crystal's. Glassy ones have 0.15 to 0.4 of it, and some lie between.", "The hybrid's gaps of these glasses can miss those of real films by about 2 eV either way. Silica's is 9.9 eV against a measured 8.9 (Afanas'ev and Stesmans, 2000), and MgO's barriers on GaN are 2.3 eV for holes and 0.1 for electrons, against a measured 1.2 and 2.8 (Supardan and colleagues, 2019)."], "quench_ps": 13.8, "partly_crystallised": false, "strongest_bragg_peak_of_the_cations": 0.327, "barriers_ev": {"electrons": 1.969, "holes": 0.237}, "r2scan_gap_at_one_k_point_ev": 1.582, "largest_force_left_ev_angstrom": 0.123, "structure_from_learned_potential": {"lattice_angstrom": [[9.567, 5.524, 0.0], [-9.567, 5.524, 0.0], [0.0, 0.0, 48.533]], "sites_fractional": [["Ga", 0.9954, 0.5043, 0.5794], ["Ga", 0.162, 0.8304, 0.5716], ["Ga", 0.0061, 0.0062, 0.5798], ["Ga", 0.1575, 0.3375, 0.5787], ["Ga", 0.3352, 0.6685, 0.5809], ["Ga", 0.3412, 0.1687, 0.5777], ["Ga", 0.4903, 0.4911, 0.5795], ["Ga", 0.6659, 0.8399, 0.5792], ["Ga", 0.4975, 0.9947, 0.5704], ["Ga", 0.6707, 0.3288, 0.5821], ["Ga", 0.8215, 0.6646, 0.5832], ["Ga", 0.8308, 0.1598, 0.569], ["N", 0.1669, 0.6657, 0.5652], ["N", 0.331, 0.9963, 0.5634], ["N", 0.1721, 0.1738, 0.5657], ["N", 0.3269, 0.5005, 0.5654], ["N", 0.4971, 0.8296, 0.5637], ["N", 0.5086, 0.3324, 0.5652], ["N", 0.6586, 0.6668, 0.567], ["N", 0.8388, 0.9975, 0.5631], ["N", 0.6634, 0.163, 0.5639], ["N", 0.8277, 0.5022, 0.5666], ["N", 0.9942, 0.8314, 0.5667], ["N", 0.9918, 0.3353, 0.5638], ["Ga", 0.1673, 0.6647, 0.5244], ["Ga", 0.3324, 0.0008, 0.5226], ["Ga", 0.1673, 0.1681, 0.5253], ["Ga", 0.3331, 0.5001, 0.5253], ["Ga", 0.4995, 0.8301, 0.5237], ["Ga", 0.5022, 0.3343, 0.5252], ["Ga", 0.6655, 0.6658, 0.5261], ["Ga", 0.8339, 0.9971, 0.5233], ["Ga", 0.6661, 0.1689, 0.5228], ["Ga", 0.832, 0.5007, 0.5261], ["Ga", 0.9962, 0.8323, 0.5249], ["Ga", 0.0019, 0.3361, 0.5235], ["N", 0.0, 0.5, 0.5114], ["N", 0.1667, 0.8333, 0.5114], ["N", 0.0, 0.0, 0.5114], ["N", 0.1667, 0.3333, 0.5114], ["N", 0.3333, 0.6667, 0.5114], ["N", 0.3333, 0.1667, 0.5114], ["N", 0.5, 0.5, 0.5114], ["N", 0.6667, 0.8333, 0.5114], ["N", 0.5, 0.0, 0.5114], ["N", 0.6667, 0.3333, 0.5114], ["N", 0.8333, 0.6667, 0.5114], ["N", 0.8333, 0.1667, 0.5114], ["Ga", 0.0, 0.5, 0.4711], ["Ga", 0.1667, 0.8333, 0.4711], ["Ga", 0.0, 0.0, 0.4711], ["Ga", 0.1667, 0.3333, 0.4711], ["Ga", 0.3333, 0.6667, 0.4711], ["Ga", 0.3333, 0.1667, 0.4711], ["Ga", 0.5, 0.5, 0.4711], ["Ga", 0.6667, 0.8333, 0.4711], ["Ga", 0.5, 0.0, 0.4711], ["Ga", 0.6667, 0.3333, 0.4711], ["Ga", 0.8333, 0.6667, 0.4711], ["Ga", 0.8333, 0.1667, 0.4711], ["N", 0.1667, 0.6667, 0.4579], ["N", 0.3333, 1.0, 0.4579], ["N", 0.1667, 0.1667, 0.4579], ["N", 0.3333, 0.5, 0.4579], ["N", 0.5, 0.8333, 0.4579], ["N", 0.5, 0.3333, 0.4579], ["N", 0.6667, 0.6667, 0.4579], ["N", 0.8333, 1.0, 0.4579], ["N", 0.6667, 0.1667, 0.4579], ["N", 0.8333, 0.5, 0.4579], ["N", 0.0, 0.8333, 0.4579], ["N", 1.0, 0.3333, 0.4579], ["Ga", 0.1667, 0.6667, 0.4176], ["Ga", 0.3333, 1.0, 0.4176], ["Ga", 0.1667, 0.1667, 0.4176], ["Ga", 0.3333, 0.5, 0.4176], ["Ga", 0.5, 0.8333, 0.4176], ["Ga", 0.5, 0.3333, 0.4176], ["Ga", 0.6667, 0.6667, 0.4176], ["Ga", 0.8333, 1.0, 0.4176], ["Ga", 0.6667, 0.1667, 0.4176], ["Ga", 0.8333, 0.5, 0.4176], ["Ga", 0.0, 0.8333, 0.4176], ["Ga", 1.0, 0.3333, 0.4176], ["N", 0.0, 0.5, 0.4044], ["N", 0.1667, 0.8333, 0.4044], ["N", 0.0, 0.0, 0.4044], ["N", 0.1667, 0.3333, 0.4044], ["N", 0.3333, 0.6667, 0.4044], ["N", 0.3333, 0.1667, 0.4044], ["N", 0.5, 0.5, 0.4044], ["N", 0.6667, 0.8333, 0.4044], ["N", 0.5, 0.0, 0.4044], ["N", 0.6667, 0.3333, 0.4044], ["N", 0.8333, 0.6667, 0.4044], ["N", 0.8333, 0.1667, 0.4044], ["Ga", 0.0, 0.5, 0.3641], ["Ga", 0.1667, 0.8333, 0.3641], ["Ga", 0.0, 0.0, 0.3641], ["Ga", 0.1667, 0.3333, 0.3641], ["Ga", 0.3333, 0.6667, 0.3641], ["Ga", 0.3333, 0.1667, 0.3641], ["Ga", 0.5, 0.5, 0.3641], ["Ga", 0.6667, 0.8333, 0.3641], ["Ga", 0.5, 0.0, 0.3641], ["Ga", 0.6667, 0.3333, 0.3641], ["Ga", 0.8333, 0.6667, 0.3641], ["Ga", 0.8333, 0.1667, 0.3641], ["N", 0.1667, 0.6667, 0.3509], ["N", 0.3333, 1.0, 0.3509], ["N", 0.1667, 0.1667, 0.3509], ["N", 0.3333, 0.5, 0.3509], ["N", 0.5, 0.8333, 0.3509], ["N", 0.5, 0.3333, 0.3509], ["N", 0.6667, 0.6667, 0.3509], ["N", 0.8333, 1.0, 0.3509], ["N", 0.6667, 0.1667, 0.3509], ["N", 0.8333, 0.5, 0.3509], ["N", 0.0, 0.8333, 0.3509], ["N", 1.0, 0.3333, 0.3509], ["H", 0.3333, 1.0, 0.3299], ["H", 0.1667, 0.1667, 0.3299], ["H", 0.3333, 0.5, 0.3299], ["H", 0.5, 0.8333, 0.3299], ["H", 0.6667, 0.6667, 0.3299], ["H", 0.6667, 0.1667, 0.3299], ["H", 0.8333, 0.5, 0.3299], ["H", 0.0, 0.8333, 0.3299], ["H", 1.0, 0.3333, 0.3299], ["Ga", 0.0023, 0.4991, 0.9988], ["Ga", 0.1718, 0.8377, 0.9974], ["Ga", 0.0016, 0.0001, 0.0061], ["Ga", 0.1676, 0.3329, 0.9977], ["Ga", 0.3279, 0.6643, 0.9982], ["Ga", 0.3448, 0.1649, 0.9992], ["Ga", 0.4996, 0.5052, 0.9998], ["Ga", 0.6679, 0.8307, 0.9982], ["Ga", 0.5029, 0.9946, 0.9995], ["Ga", 0.6645, 0.3322, 0.0094], ["Ga", 0.8313, 0.6621, 0.9973], ["Ga", 0.8363, 0.1726, 0.9986], ["N", 0.1631, 0.6686, 0.0127], ["N", 0.338, 0.9982, 0.0134], ["N", 0.1735, 0.1661, 0.0119], ["N", 0.3302, 0.4984, 0.0128], ["N", 0.5008, 0.8276, 0.0126], ["N", 0.4997, 0.3378, 0.0143], ["N", 0.6703, 0.6673, 0.0129], ["N", 0.834, 0.0028, 0.0124], ["N", 0.6673, 0.1649, 0.0138], ["N", 0.8348, 0.4996, 0.0134], ["N", 0.9988, 0.83, 0.0117], ["N", 0.0029, 0.3333, 0.0129], ["Ga", 0.1669, 0.6673, 0.0527], ["Ga", 0.3337, 0.9991, 0.0532], ["Ga", 0.1693, 0.1689, 0.0534], ["Ga", 0.3325, 0.5004, 0.0528], ["Ga", 0.4995, 0.8314, 0.0528], ["Ga", 0.4976, 0.3343, 0.0547], ["Ga", 0.6674, 0.667, 0.0529], ["Ga", 0.8315, 0.9999, 0.0536], ["Ga", 0.6665, 0.1637, 0.0545], ["Ga", 0.8365, 0.5028, 0.0542], ["Ga", 0.0003, 0.8309, 0.0533], ["Ga", 0.0009, 0.3337, 0.0529], ["N", 0.0, 0.5, 0.0667], ["N", 0.1667, 0.8333, 0.0667], ["N", 0.0, 0.0, 0.0667], ["N", 0.1667, 0.3333, 0.0667], ["N", 0.3333, 0.6667, 0.0667], ["N", 0.3333, 0.1667, 0.0667], ["N", 0.5, 0.5, 0.0667], ["N", 0.6667, 0.8333, 0.0667], ["N", 0.5, 0.0, 0.0667], ["N", 0.6667, 0.3333, 0.0667], ["N", 0.8333, 0.6667, 0.0667], ["N", 0.8333, 0.1667, 0.0667], ["Ga", 0.0, 0.5, 0.107], ["Ga", 0.1667, 0.8333, 0.107], ["Ga", 0.0, 0.0, 0.107], ["Ga", 0.1667, 0.3333, 0.107], ["Ga", 0.3333, 0.6667, 0.107], ["Ga", 0.3333, 0.1667, 0.107], ["Ga", 0.5, 0.5, 0.107], ["Ga", 0.6667, 0.8333, 0.107], ["Ga", 0.5, 0.0, 0.107], ["Ga", 0.6667, 0.3333, 0.107], ["Ga", 0.8333, 0.6667, 0.107], ["Ga", 0.8333, 0.1667, 0.107], ["N", 0.1667, 0.6667, 0.1202], ["N", 0.3333, 1.0, 0.1202], ["N", 0.1667, 0.1667, 0.1202], ["N", 0.3333, 0.5, 0.1202], ["N", 0.5, 0.8333, 0.1202], ["N", 0.5, 0.3333, 0.1202], ["N", 0.6667, 0.6667, 0.1202], ["N", 0.8333, 1.0, 0.1202], ["N", 0.6667, 0.1667, 0.1202], ["N", 0.8333, 0.5, 0.1202], ["N", 0.0, 0.8333, 0.1202], ["N", 1.0, 0.3333, 0.1202], ["Ga", 0.1667, 0.6667, 0.1605], ["Ga", 0.3333, 1.0, 0.1605], ["Ga", 0.1667, 0.1667, 0.1605], ["Ga", 0.3333, 0.5, 0.1605], ["Ga", 0.5, 0.8333, 0.1605], ["Ga", 0.5, 0.3333, 0.1605], ["Ga", 0.6667, 0.6667, 0.1605], ["Ga", 0.8333, 1.0, 0.1605], ["Ga", 0.6667, 0.1667, 0.1605], ["Ga", 0.8333, 0.5, 0.1605], ["Ga", 0.0, 0.8333, 0.1605], ["Ga", 1.0, 0.3333, 0.1605], ["N", 0.0, 0.5, 0.1737], ["N", 0.1667, 0.8333, 0.1737], ["N", 0.0, 0.0, 0.1737], ["N", 0.1667, 0.3333, 0.1737], ["N", 0.3333, 0.6667, 0.1737], ["N", 0.3333, 0.1667, 0.1737], ["N", 0.5, 0.5, 0.1737], ["N", 0.6667, 0.8333, 0.1737], ["N", 0.5, 0.0, 0.1737], ["N", 0.6667, 0.3333, 0.1737], ["N", 0.8333, 0.6667, 0.1737], ["N", 0.8333, 0.1667, 0.1737], ["Ga", 0.0, 0.5, 0.2141], ["Ga", 0.1667, 0.8333, 0.2141], ["Ga", 0.0, 0.0, 0.2141], ["Ga", 0.1667, 0.3333, 0.2141], ["Ga", 0.3333, 0.6667, 0.2141], ["Ga", 0.3333, 0.1667, 0.2141], ["Ga", 0.5, 0.5, 0.2141], ["Ga", 0.6667, 0.8333, 0.2141], ["Ga", 0.5, 0.0, 0.2141], ["Ga", 0.6667, 0.3333, 0.2141], ["Ga", 0.8333, 0.6667, 0.2141], ["Ga", 0.8333, 0.1667, 0.2141], ["N", 0.1667, 0.6667, 0.2272], ["N", 0.3333, 1.0, 0.2272], ["N", 0.1667, 0.1667, 0.2272], ["N", 0.3333, 0.5, 0.2272], ["N", 0.5, 0.8333, 0.2272], ["N", 0.5, 0.3333, 0.2272], ["N", 0.6667, 0.6667, 0.2272], ["N", 0.8333, 1.0, 0.2272], ["N", 0.6667, 0.1667, 0.2272], ["N", 0.8333, 0.5, 0.2272], ["N", 0.0, 0.8333, 0.2272], ["N", 1.0, 0.3333, 0.2272], ["H", 0.3333, 1.0, 0.2483], ["H", 0.1667, 0.1667, 0.2483], ["H", 0.3333, 0.5, 0.2483], ["H", 0.5, 0.8333, 0.2483], ["H", 0.6667, 0.6667, 0.2483], ["H", 0.6667, 0.1667, 0.2483], ["H", 0.8333, 0.5, 0.2483], ["H", 0.0, 0.8333, 0.2483], ["H", 1.0, 0.3333, 0.2483], ["O", 0.6829, 0.9209, 0.6123], ["Y", 0.8174, 0.118, 0.8114], ["O", 0.5419, 0.7352, 0.7632], ["O", 0.3456, 0.1345, 0.6137], ["O", 0.3255, 0.1337, 0.905], ["O", 0.4449, 0.4963, 0.9064], ["Y", 0.9742, 0.4545, 0.7142], ["Ca", 0.1715, 0.9446, 0.8771], ["O", 0.8134, 0.7007, 0.7729], ["Y", 0.887, 0.2604, 0.6357], ["O", 0.5656, 0.3448, 0.7699], ["O", 0.9765, 0.481, 0.9616], ["Ca", 0.3383, 0.3139, 0.9407], ["O", 0.0714, 0.8495, 0.8056], ["O", 0.2912, 0.6541, 0.9618], ["O", 0.3058, 0.6819, 0.8036], ["O", 0.4144, 0.697, 0.8566], ["Ca", 0.0988, 0.676, 0.9356], ["O", 0.8305, 0.9115, 0.7171], ["Y", 0.1041, 0.0659, 0.8137], ["Y", 0.304, 0.4854, 0.8195], ["O", 0.5712, 0.6125, 0.8174], ["Y", 0.4789, 0.3195, 0.8842], ["Ca", 0.7615, 0.2224, 0.8802], ["O", 0.8291, 0.1838, 0.9611], ["Ca", 0.5684, 0.7551, 0.7161], ["Y", 0.3806, 0.0096, 0.9362], ["O", 0.6277, 0.5735, 0.7244], ["Y", 0.6607, 0.646, 0.9351], ["O", 0.1208, 0.4597, 0.8451], ["O", 0.6326, 0.7396, 0.668], ["Ca", 0.5781, 0.2609, 0.8145], ["O", 0.8191, 0.0847, 0.6625], ["O", 0.1574, 0.3112, 0.9601], ["O", 0.581, 0.0757, 0.907], ["O", 0.2614, 0.8302, 0.7583], ["O", 0.7052, 0.2907, 0.6179], ["O", 0.3752, 0.3253, 0.7253], ["O", 0.9609, 0.6446, 0.7141], ["O", 0.0503, 0.2439, 0.8106], ["Y", 0.006, 0.3345, 0.9334], ["Y", 0.2997, 0.6455, 0.7582], ["Ca", 0.1832, 0.5331, 0.6434], ["O", 0.1751, 0.495, 0.9046], ["Y", 0.8384, 0.5502, 0.8775], ["O", 0.9, 0.1447, 0.9041], ["Y", 0.5891, 0.3597, 0.7178], ["O", 0.8243, 0.0987, 0.7636], ["Ca", 0.4657, 0.1643, 0.6528], ["O", 0.2991, 0.4302, 0.6636], ["O", 0.34, 0.6963, 0.7138], ["O", 0.9591, 0.4135, 0.6675], ["O", 0.3268, 0.8016, 0.9077], ["O", 0.9983, 0.509, 0.6163], ["Ca", 0.0244, 0.7093, 0.7589], ["Y", 0.384, 0.9179, 0.7135], ["O", 0.0687, 0.0597, 0.8589], ["O", 0.44, 0.9714, 0.6702], ["Y", 0.4945, 0.9105, 0.8745], ["Ca", 0.9896, 0.4676, 0.8085], ["O", 0.6679, 0.4792, 0.9095], ["Ca", 0.1356, 0.2958, 0.8716], ["O", 0.4357, 0.429, 0.6144], ["Y", 0.5733, 0.5553, 0.7698], ["O", 0.5292, 0.992, 0.9625], ["O", 0.0204, 0.0281, 0.6167], ["O", 0.8162, 0.6275, 0.96], ["O", 0.0961, 0.0834, 0.7647], ["Ca", 0.8249, 0.5007, 0.6435], ["O", 0.032, 0.2765, 0.716], ["Y", 0.6968, 0.0038, 0.9353], ["O", 0.8797, 0.4094, 0.9068], ["Y", 0.812, 0.0992, 0.7075], ["O", 0.912, 0.5773, 0.8346], ["O", 0.5403, 0.0131, 0.7973], ["O", 0.3279, 0.1194, 0.8049], ["Y", 0.845, 0.7217, 0.8187], ["O", 0.4517, 0.1244, 0.7343], ["O", 0.3553, 0.6956, 0.6177], ["Ca", 0.8262, 0.8954, 0.6412], ["O", 0.0475, 0.715, 0.8908], ["O", 0.2528, 0.1525, 0.6699], ["O", 0.0619, 0.5062, 0.7592], ["O", 0.4041, 0.1844, 0.9634], ["O", 0.7037, 0.025, 0.8516], ["Y", 0.1862, 0.6473, 0.8694], ["O", 0.3159, 0.4373, 0.7759], ["Ca", 0.0701, 0.2834, 0.7636], ["Y", 0.3005, 0.8968, 0.8044], ["Y", 0.6433, 0.144, 0.7589], ["O", 0.7607, 0.2927, 0.7223], ["O", 0.102, 0.3231, 0.6156], ["Y", 0.5215, 0.5264, 0.6535], ["O", 0.6135, 0.8019, 0.9034], ["Y", 0.5477, 0.6182, 0.8666], ["O", 0.5977, 0.9797, 0.7237], ["O", 0.3669, 0.3873, 0.8541], ["O", 0.3067, 0.8835, 0.8517], ["O", 0.615, 0.4076, 0.6713], ["O", 0.7813, 0.2834, 0.7985], ["Y", 0.373, 0.6398, 0.9241], ["O", 0.7788, 0.7177, 0.8642], ["O", 0.8495, 0.9302, 0.8091], ["O", 0.4937, 0.514, 0.9622], ["O", 0.6422, 0.325, 0.8594], ["O", 0.1874, 0.87, 0.9602], ["Ca", 0.8423, 0.9525, 0.8741], ["Y", 0.22, 0.2173, 0.6314], ["Ca", 0.5236, 0.8581, 0.6469], ["O", 0.6909, 0.8328, 0.9606], ["Ca", 0.5498, 0.8087, 0.8071], ["O", 0.7945, 0.6652, 0.6207], ["Y", 0.3362, 0.1918, 0.7613], ["Ca", 0.7582, 0.4052, 0.9435], ["Y", 0.8676, 0.9247, 0.7618], ["Y", 0.2193, 0.2844, 0.6975], ["Ca", 0.8144, 0.7129, 0.7022]]}, "structure_after_r2scan": {"lattice_angstrom": [[9.567, 5.524, 0.0], [-9.567, 5.524, 0.0], [0.0, 0.0, 48.533]], "sites_fractional": [["Ga", 0.995, 0.5033, 0.5799], ["Ga", 0.1626, 0.8301, 0.5724], ["Ga", 0.0061, 0.0051, 0.5801], ["Ga", 0.1571, 0.3367, 0.5793], ["Ga", 0.3354, 0.6682, 0.5812], ["Ga", 0.3414, 0.1678, 0.5781], ["Ga", 0.49, 0.4903, 0.5803], ["Ga", 0.6659, 0.8401, 0.5796], ["Ga", 0.4982, 0.9948, 0.5717], ["Ga", 0.6708, 0.3291, 0.5824], ["Ga", 0.8218, 0.6645, 0.5833], ["Ga", 0.8301, 0.1588, 0.5703], ["N", 0.1667, 0.6652, 0.5653], ["N", 0.3316, 0.996, 0.5636], ["N", 0.1722, 0.1733, 0.5659], ["N", 0.3268, 0.4995, 0.5658], ["N", 0.4973, 0.8298, 0.5639], ["N", 0.5082, 0.3323, 0.5655], ["N", 0.658, 0.6663, 0.5672], ["N", 0.8388, 0.9974, 0.5634], ["N", 0.6638, 0.1632, 0.5641], ["N", 0.8279, 0.5018, 0.5666], ["N", 0.995, 0.8311, 0.5665], ["N", 0.9917, 0.3341, 0.5642], ["Ga", 0.1673, 0.6647, 0.5248], ["Ga", 0.3327, 0.0007, 0.5231], ["Ga", 0.1674, 0.1683, 0.5257], ["Ga", 0.333, 0.5, 0.5257], ["Ga", 0.4995, 0.8304, 0.5241], ["Ga", 0.5023, 0.3344, 0.5256], ["Ga", 0.6652, 0.6657, 0.5265], ["Ga", 0.8341, 0.9974, 0.5237], ["Ga", 0.6661, 0.1687, 0.5233], ["Ga", 0.8319, 0.5007, 0.5263], ["Ga", 0.9964, 0.8322, 0.5252], ["Ga", 0.0015, 0.3357, 0.524], ["N", 0.0, 0.5, 0.5114], ["N", 0.1667, 0.8333, 0.5114], ["N", 0.0, 0.0, 0.5114], ["N", 0.1667, 0.3333, 0.5114], ["N", 0.3333, 0.6667, 0.5114], ["N", 0.3333, 0.1667, 0.5114], ["N", 0.5, 0.5, 0.5114], ["N", 0.6667, 0.8333, 0.5114], ["N", 0.5, 0.0, 0.5114], ["N", 0.6667, 0.3333, 0.5114], ["N", 0.8333, 0.6667, 0.5114], ["N", 0.8333, 0.1667, 0.5114], ["Ga", 0.0, 0.5, 0.4711], ["Ga", 0.1667, 0.8333, 0.4711], ["Ga", 0.0, 0.0, 0.4711], ["Ga", 0.1667, 0.3333, 0.4711], ["Ga", 0.3333, 0.6667, 0.4711], ["Ga", 0.3333, 0.1667, 0.4711], ["Ga", 0.5, 0.5, 0.4711], ["Ga", 0.6667, 0.8333, 0.4711], ["Ga", 0.5, 0.0, 0.4711], ["Ga", 0.6667, 0.3333, 0.4711], ["Ga", 0.8333, 0.6667, 0.4711], ["Ga", 0.8333, 0.1667, 0.4711], ["N", 0.1667, 0.6667, 0.4579], ["N", 0.3333, 1.0, 0.4579], ["N", 0.1667, 0.1667, 0.4579], ["N", 0.3333, 0.5, 0.4579], ["N", 0.5, 0.8333, 0.4579], ["N", 0.5, 0.3333, 0.4579], ["N", 0.6667, 0.6667, 0.4579], ["N", 0.8333, 1.0, 0.4579], ["N", 0.6667, 0.1667, 0.4579], ["N", 0.8333, 0.5, 0.4579], ["N", 0.0, 0.8333, 0.4579], ["N", 1.0, 0.3333, 0.4579], ["Ga", 0.1667, 0.6667, 0.4176], ["Ga", 0.3333, 1.0, 0.4176], ["Ga", 0.1667, 0.1667, 0.4176], ["Ga", 0.3333, 0.5, 0.4176], ["Ga", 0.5, 0.8333, 0.4176], ["Ga", 0.5, 0.3333, 0.4176], ["Ga", 0.6667, 0.6667, 0.4176], ["Ga", 0.8333, 1.0, 0.4176], ["Ga", 0.6667, 0.1667, 0.4176], ["Ga", 0.8333, 0.5, 0.4176], ["Ga", 0.0, 0.8333, 0.4176], ["Ga", 1.0, 0.3333, 0.4176], ["N", 0.0, 0.5, 0.4044], ["N", 0.1667, 0.8333, 0.4044], ["N", 0.0, 0.0, 0.4044], ["N", 0.1667, 0.3333, 0.4044], ["N", 0.3333, 0.6667, 0.4044], ["N", 0.3333, 0.1667, 0.4044], ["N", 0.5, 0.5, 0.4044], ["N", 0.6667, 0.8333, 0.4044], ["N", 0.5, 0.0, 0.4044], ["N", 0.6667, 0.3333, 0.4044], ["N", 0.8333, 0.6667, 0.4044], ["N", 0.8333, 0.1667, 0.4044], ["Ga", 0.0, 0.5, 0.3641], ["Ga", 0.1667, 0.8333, 0.3641], ["Ga", 0.0, 0.0, 0.3641], ["Ga", 0.1667, 0.3333, 0.3641], ["Ga", 0.3333, 0.6667, 0.3641], ["Ga", 0.3333, 0.1667, 0.3641], ["Ga", 0.5, 0.5, 0.3641], ["Ga", 0.6667, 0.8333, 0.3641], ["Ga", 0.5, 0.0, 0.3641], ["Ga", 0.6667, 0.3333, 0.3641], ["Ga", 0.8333, 0.6667, 0.3641], ["Ga", 0.8333, 0.1667, 0.3641], ["N", 0.1667, 0.6667, 0.3509], ["N", 0.3333, 1.0, 0.3509], ["N", 0.1667, 0.1667, 0.3509], ["N", 0.3333, 0.5, 0.3509], ["N", 0.5, 0.8333, 0.3509], ["N", 0.5, 0.3333, 0.3509], ["N", 0.6667, 0.6667, 0.3509], ["N", 0.8333, 1.0, 0.3509], ["N", 0.6667, 0.1667, 0.3509], ["N", 0.8333, 0.5, 0.3509], ["N", 0.0, 0.8333, 0.3509], ["N", 1.0, 0.3333, 0.3509], ["H", 0.3333, 1.0, 0.3299], ["H", 0.1667, 0.1667, 0.3299], ["H", 0.3333, 0.5, 0.3299], ["H", 0.5, 0.8333, 0.3299], ["H", 0.6667, 0.6667, 0.3299], ["H", 0.6667, 0.1667, 0.3299], ["H", 0.8333, 0.5, 0.3299], ["H", 0.0, 0.8333, 0.3299], ["H", 1.0, 0.3333, 0.3299], ["Ga", 0.003, 0.4996, 0.9986], ["Ga", 0.1728, 0.8382, 0.9972], ["Ga", 0.002, 0.0006, 0.0056], ["Ga", 0.1679, 0.3334, 0.9976], ["Ga", 0.3291, 0.6647, 0.998], ["Ga", 0.3452, 0.1654, 0.9991], ["Ga", 0.5005, 0.5053, 0.9998], ["Ga", 0.6686, 0.8312, 0.998], ["Ga", 0.5034, 0.995, 0.9992], ["Ga", 0.6644, 0.3319, 0.0089], ["Ga", 0.8311, 0.6624, 0.9973], ["Ga", 0.837, 0.1732, 0.9984], ["N", 0.1643, 0.669, 0.0126], ["N", 0.3387, 0.9987, 0.0133], ["N", 0.1738, 0.1664, 0.012], ["N", 0.3309, 0.4988, 0.0128], ["N", 0.5015, 0.8282, 0.0127], ["N", 0.5003, 0.3379, 0.0145], ["N", 0.6707, 0.6681, 0.0131], ["N", 0.8349, 0.0035, 0.0124], ["N", 0.6678, 0.1653, 0.0137], ["N", 0.8351, 0.4995, 0.0134], ["N", 0.9997, 0.8308, 0.0117], ["N", 0.0035, 0.3339, 0.0129], ["Ga", 0.167, 0.6674, 0.0524], ["Ga", 0.3339, 0.9991, 0.0529], ["Ga", 0.1693, 0.1689, 0.0532], ["Ga", 0.3325, 0.5004, 0.0526], ["Ga", 0.4995, 0.8314, 0.0525], ["Ga", 0.4978, 0.3344, 0.0545], ["Ga", 0.6673, 0.6671, 0.0528], ["Ga", 0.8316, 0.0001, 0.0533], ["Ga", 0.6665, 0.1637, 0.0541], ["Ga", 0.8365, 0.5027, 0.0538], ["Ga", 0.0003, 0.831, 0.053], ["Ga", 0.0011, 0.3339, 0.0527], ["N", 0.0, 0.5, 0.0667], ["N", 0.1667, 0.8333, 0.0667], ["N", 0.0, 0.0, 0.0667], ["N", 0.1667, 0.3333, 0.0667], ["N", 0.3333, 0.6667, 0.0667], ["N", 0.3333, 0.1667, 0.0667], ["N", 0.5, 0.5, 0.0667], ["N", 0.6667, 0.8333, 0.0667], ["N", 0.5, 0.0, 0.0667], ["N", 0.6667, 0.3333, 0.0667], ["N", 0.8333, 0.6667, 0.0667], ["N", 0.8333, 0.1667, 0.0667], ["Ga", 0.0, 0.5, 0.107], ["Ga", 0.1667, 0.8333, 0.107], ["Ga", 0.0, 0.0, 0.107], ["Ga", 0.1667, 0.3333, 0.107], ["Ga", 0.3333, 0.6667, 0.107], ["Ga", 0.3333, 0.1667, 0.107], ["Ga", 0.5, 0.5, 0.107], ["Ga", 0.6667, 0.8333, 0.107], ["Ga", 0.5, 0.0, 0.107], ["Ga", 0.6667, 0.3333, 0.107], ["Ga", 0.8333, 0.6667, 0.107], ["Ga", 0.8333, 0.1667, 0.107], ["N", 0.1667, 0.6667, 0.1202], ["N", 0.3333, 1.0, 0.1202], ["N", 0.1667, 0.1667, 0.1202], ["N", 0.3333, 0.5, 0.1202], ["N", 0.5, 0.8333, 0.1202], ["N", 0.5, 0.3333, 0.1202], ["N", 0.6667, 0.6667, 0.1202], ["N", 0.8333, 1.0, 0.1202], ["N", 0.6667, 0.1667, 0.1202], ["N", 0.8333, 0.5, 0.1202], ["N", 0.0, 0.8333, 0.1202], ["N", 1.0, 0.3333, 0.1202], ["Ga", 0.1667, 0.6667, 0.1605], ["Ga", 0.3333, 1.0, 0.1605], ["Ga", 0.1667, 0.1667, 0.1605], ["Ga", 0.3333, 0.5, 0.1605], ["Ga", 0.5, 0.8333, 0.1605], ["Ga", 0.5, 0.3333, 0.1605], ["Ga", 0.6667, 0.6667, 0.1605], ["Ga", 0.8333, 1.0, 0.1605], ["Ga", 0.6667, 0.1667, 0.1605], ["Ga", 0.8333, 0.5, 0.1605], ["Ga", 0.0, 0.8333, 0.1605], ["Ga", 1.0, 0.3333, 0.1605], ["N", 0.0, 0.5, 0.1737], ["N", 0.1667, 0.8333, 0.1737], ["N", 0.0, 0.0, 0.1737], ["N", 0.1667, 0.3333, 0.1737], ["N", 0.3333, 0.6667, 0.1737], ["N", 0.3333, 0.1667, 0.1737], ["N", 0.5, 0.5, 0.1737], ["N", 0.6667, 0.8333, 0.1737], ["N", 0.5, 0.0, 0.1737], ["N", 0.6667, 0.3333, 0.1737], ["N", 0.8333, 0.6667, 0.1737], ["N", 0.8333, 0.1667, 0.1737], ["Ga", 0.0, 0.5, 0.2141], ["Ga", 0.1667, 0.8333, 0.2141], ["Ga", 0.0, 0.0, 0.2141], ["Ga", 0.1667, 0.3333, 0.2141], ["Ga", 0.3333, 0.6667, 0.2141], ["Ga", 0.3333, 0.1667, 0.2141], ["Ga", 0.5, 0.5, 0.2141], ["Ga", 0.6667, 0.8333, 0.2141], ["Ga", 0.5, 0.0, 0.2141], ["Ga", 0.6667, 0.3333, 0.2141], ["Ga", 0.8333, 0.6667, 0.2141], ["Ga", 0.8333, 0.1667, 0.2141], ["N", 0.1667, 0.6667, 0.2272], ["N", 0.3333, 1.0, 0.2272], ["N", 0.1667, 0.1667, 0.2272], ["N", 0.3333, 0.5, 0.2272], ["N", 0.5, 0.8333, 0.2272], ["N", 0.5, 0.3333, 0.2272], ["N", 0.6667, 0.6667, 0.2272], ["N", 0.8333, 1.0, 0.2272], ["N", 0.6667, 0.1667, 0.2272], ["N", 0.8333, 0.5, 0.2272], ["N", 0.0, 0.8333, 0.2272], ["N", 1.0, 0.3333, 0.2272], ["H", 0.3333, 1.0, 0.2483], ["H", 0.1667, 0.1667, 0.2483], ["H", 0.3333, 0.5, 0.2483], ["H", 0.5, 0.8333, 0.2483], ["H", 0.6667, 0.6667, 0.2483], ["H", 0.6667, 0.1667, 0.2483], ["H", 0.8333, 0.5, 0.2483], ["H", 0.0, 0.8333, 0.2483], ["H", 1.0, 0.3333, 0.2483], ["O", 0.682, 0.9235, 0.6126], ["Y", 0.8177, 0.1228, 0.8109], ["O", 0.5467, 0.7424, 0.763], ["O", 0.3453, 0.1326, 0.6141], ["O", 0.3276, 0.1396, 0.9054], ["O", 0.4496, 0.5025, 0.9068], ["Y", 0.9767, 0.4589, 0.7149], ["Ca", 0.1732, 0.9503, 0.8772], ["O", 0.8152, 0.7053, 0.7731], ["Y", 0.887, 0.2619, 0.6365], ["O", 0.5636, 0.3474, 0.7695], ["O", 0.9791, 0.4828, 0.9615], ["Ca", 0.3389, 0.3156, 0.9404], ["O", 0.0749, 0.8565, 0.8063], ["O", 0.2956, 0.6538, 0.9616], ["O", 0.3136, 0.6956, 0.8037], ["O", 0.4136, 0.699, 0.8574], ["Ca", 0.1011, 0.6771, 0.9348], ["O", 0.8347, 0.9145, 0.7175], ["Y", 0.1079, 0.0728, 0.8139], ["Y", 0.3119, 0.5002, 0.8199], ["O", 0.5708, 0.6188, 0.8175], ["Y", 0.48, 0.3242, 0.8839], ["Ca", 0.7611, 0.226, 0.8799], ["O", 0.8292, 0.1854, 0.9612], ["Ca", 0.5735, 0.7612, 0.7163], ["Y", 0.3828, 0.013, 0.9356], ["O", 0.6278, 0.5765, 0.7244], ["Y", 0.6602, 0.6463, 0.9348], ["O", 0.1252, 0.4693, 0.8446], ["O", 0.6328, 0.7414, 0.6678], ["Ca", 0.5809, 0.2667, 0.8141], ["O", 0.8318, 0.09, 0.6632], ["O", 0.1561, 0.3088, 0.9603], ["O", 0.5823, 0.0795, 0.9072], ["O", 0.266, 0.8423, 0.758], ["O", 0.7041, 0.2919, 0.6182], ["O", 0.3733, 0.3237, 0.7259], ["O", 0.9634, 0.6479, 0.7145], ["O", 0.049, 0.2466, 0.8113], ["Y", 0.0066, 0.335, 0.9328], ["Y", 0.3039, 0.6543, 0.7585], ["Ca", 0.1825, 0.5338, 0.6441], ["O", 0.1753, 0.4993, 0.9047], ["Y", 0.8402, 0.5547, 0.8771], ["O", 0.8968, 0.1453, 0.9044], ["Y", 0.5905, 0.3628, 0.7185], ["O", 0.8282, 0.1035, 0.763], ["Ca", 0.4698, 0.1695, 0.6532], ["O", 0.3008, 0.4378, 0.6649], ["O", 0.3455, 0.7035, 0.714], ["O", 0.9585, 0.4149, 0.6681], ["O", 0.3283, 0.8073, 0.9078], ["O", 0.9974, 0.5072, 0.6166], ["Ca", 0.0285, 0.7157, 0.7589], ["Y", 0.3893, 0.9232, 0.7132], ["O", 0.0714, 0.0659, 0.8591], ["O", 0.4426, 0.9755, 0.6696], ["Y", 0.4964, 0.9149, 0.8743], ["Ca", 0.9902, 0.472, 0.8082], ["O", 0.6702, 0.4812, 0.9094], ["Ca", 0.1353, 0.3007, 0.8699], ["O", 0.4355, 0.4294, 0.6152], ["Y", 0.5726, 0.559, 0.77], ["O", 0.529, 0.9922, 0.9624], ["O", 0.0201, 0.0246, 0.6169], ["O", 0.815, 0.6277, 0.9603], ["O", 0.0994, 0.0886, 0.7652], ["Ca", 0.8255, 0.5037, 0.6442], ["O", 0.0375, 0.2845, 0.717], ["Y", 0.6979, 0.0047, 0.9348], ["O", 0.8823, 0.4127, 0.9065], ["Y", 0.8201, 0.1041, 0.7086], ["O", 0.9117, 0.5802, 0.8344], ["O", 0.5455, 0.0216, 0.7975], ["O", 0.331, 0.1251, 0.805], ["Y", 0.8487, 0.728, 0.8187], ["O", 0.4593, 0.1292, 0.7331], ["O", 0.3539, 0.6966, 0.6179], ["Ca", 0.8264, 0.8977, 0.6418], ["O", 0.0487, 0.7196, 0.8906], ["O", 0.2561, 0.1585, 0.6704], ["O", 0.0664, 0.5161, 0.7594], ["O", 0.4057, 0.1865, 0.9636], ["O", 0.706, 0.0305, 0.8516], ["Y", 0.1882, 0.6543, 0.869], ["O", 0.3174, 0.4518, 0.7763], ["Ca", 0.079, 0.2915, 0.7642], ["Y", 0.3042, 0.9041, 0.8046], ["Y", 0.6479, 0.1489, 0.7587], ["O", 0.7646, 0.2998, 0.7229], ["O", 0.1022, 0.3216, 0.6162], ["Y", 0.5199, 0.5272, 0.6547], ["O", 0.6143, 0.8068, 0.9035], ["Y", 0.5507, 0.6233, 0.8665], ["O", 0.6035, 0.9853, 0.7231], ["O", 0.3692, 0.3946, 0.8544], ["O", 0.3094, 0.8894, 0.8518], ["O", 0.6163, 0.4107, 0.6715], ["O", 0.7832, 0.2888, 0.798], ["Y", 0.3745, 0.6444, 0.9232], ["O", 0.7816, 0.7222, 0.8644], ["O", 0.8512, 0.9356, 0.8092], ["O", 0.4972, 0.5114, 0.9625], ["O", 0.6427, 0.3289, 0.8593], ["O", 0.1894, 0.87, 0.9603], ["Ca", 0.8446, 0.9579, 0.8736], ["Y", 0.2181, 0.213, 0.6318], ["Ca", 0.5212, 0.8572, 0.6474], ["O", 0.6935, 0.8345, 0.9608], ["Ca", 0.5566, 0.8175, 0.8063], ["O", 0.7977, 0.6671, 0.6205], ["Y", 0.3373, 0.1847, 0.7607], ["Ca", 0.7605, 0.408, 0.9428], ["Y", 0.872, 0.9292, 0.7623], ["Y", 0.221, 0.29, 0.6981], ["Ca", 0.8173, 0.7155, 0.7029]]}, "definitions": "The barrier for holes is the channel's valence edge less the insulator's, and that for electrons is the insulator's conduction edge less the channel's. By our own rule, the glass's valence edge passes over one filled level for every 20 anions, which in oxides usually puts it 0.2 to 0.7 eV under the highest, and with nitrogen can put it further. Its conduction edge passes over up to as many empty levels that are spread over fewer than ten atoms.", "run_times": ["r²SCAN and HSE06 on the channel's crystal (4 atoms): 11 s on 16 vCPUs (Intel Xeon).", "melt, quench and vibrations of the glass with PET-MAD, 6 runs (99 atoms): 1,922 to 2,424 s each on 4 vCPUs (AMD EPYC).", "r²SCAN relaxation of the glass in the DFT code, 6 runs (99 atoms): 143 to 501 s each on 16 vCPUs (AMD EPYC).", "levels of the glass in the DFT code, once with HSE06 and twice with dielectric-dependent PBE0, 6 runs (99 atoms): 235 to 423 s each on 16 vCPUs (AMD EPYC, Intel Xeon).", "melt and quench of the insulator on the channel with PET-MAD, 10 runs (285 atoms): 767 to 13,696 s each on 16 vCPUs (AMD EPYC, Intel Xeon).", "r²SCAN relaxation of the stack in the DFT code, 10 runs (375 atoms): 377 to 1,070 s each on 16 vCPUs (AMD EPYC, Intel Xeon)."]}